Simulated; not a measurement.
{"what": "the Sn 3d and O 1s XPS lines at a defect", "defect": "Sn in place of Zn", "passivant": "H", "place": "6.8 Å into the amorphous InGaZn₄O₇ from interface 1, amorphous InGaZn₄O₇ under amorphous Al₂O₃", "stack": "amorphous Al₂O₃ on amorphous InGaZn₄O₇", "series": ["XPS lines: H beside Sn on the Zn site of amorphous InGaZn₄O₇ in a stack of amorphous Al₂O₃ on amorphous InGaZn₄O₇, by its depth at interface 1, amorphous InGaZn₄O₇ under amorphous Al₂O₃"], "model": "The clean cell has 273 atoms and is 11.0 × 11.0 Å in the plane. It repeats 14 Å of amorphous InGaZn₄O₇ and 11 Å of amorphous Al₂O₃, with no vacuum. The periodic stack has 14 Å of amorphous InGaZn₄O₇ and 11 Å of amorphous Al₂O₃, with two abrupt interfaces and no hydrogen. Both glasses were melted and quenched together, with walls to keep their cations from mixing, on the learned potential NEP89, and then annealed on the learned potential PET-MAD, while a restraint kept the layers from polarising along the normal. This one was chosen from 10 that r²SCAN relaxed, by their energies, gaps, built-in fields and odd coordinations. r²SCAN aged it by keeping whichever of 490 local disturbances lowered it, and relaxed its atoms and its period at a fixed area. The disorder of so small a cell leaves a built-in field of about 0.6 V/nm in the amorphous Al₂O₃, in r²SCAN. It is one model of many possible local structures.", "method": "XPS binding energies by ΔSCF in VASP 6.6.1, with plane waves to 420 eV and PAW potentials, in the screened hybrid HSE06, the meta-GGA r²SCAN and the GGA PBEsol, each self-consistent. A binding energy is the total energy with one core electron taken from one atom, less the ground state's, with the atoms held. The valence electrons relax about the hole. The hole is spherical and has no spin, and the other core electrons are frozen, so there are no multiplets, spin–orbit splittings, satellites or widths. The structures were relaxed beforehand in our DFT code's HSE06. The runs have the one k-point (¼, ¼, ¼). The electron leaves the cell, and the hole's periodic images are removed by this study's own solution of Komsa and Pasquarello's model, with the layers' calculated optical permittivities. That leaves a lone hole at its nearest interface, with the thick layer on each side going on for ever, and with any layer of under 8.5 Å between them as it is. No layer has free carriers. The defect has the lowest form that a search found near its site, from starts that were built by rule or proposed by learned potentials. It's named as it was built, and its bonds show what it became. Only a few of the added and near atoms have a hole. Most near ones were picked for a bond to an added atom or for the largest change of their potential in our DFT code, so they aren't typical. Each charge has the spin that a search for lower electronic states found in our DFT code, and keeps it with the hole. Of the charges that stayed at the defect, those given are up to three that HSE06 has lowest as the Fermi level crosses the upper half of the gap of amorphous InGaZn₄O₇, with the one at its top, and the neutral one of a bare O vacancy. None under −4 was tried, and those over +4 only for some impurities and added protons. The defect's own images are removed by that model too, with static permittivities, and its cell is lined up with the clean stack at the far atoms. The PAW files are Al_GW, Ga_d, H, In_d, O, Sn_d and Zn. VASP's warning from BRMIX comes once, as a charged cell's run starts from neutral atoms' densities, and is harmless there. Where mixing didn't settle, a run went on by direct minimisation, and any error from FEXCP is that first try's.", "known_errors": "Against measurements, this study's HSE06 values (r²SCAN's at metals) were off on average by 0.32 eV (28.4%) in 55 shifts of atoms at interfaces or defects (with the right sign in 50 of the 51 of 0.3 eV or more), 0.33 eV (12.1%) in 16 shifts between layers (with the right sign in 16 of the 16 of 0.3 eV or more) and 0.42 eV (42% of a typical shift of 1 eV) in 38 lines counted from another element's or from a metal's Fermi level. Our marks are 25% with nine right signs in ten for each of the first two groups, and 0.5 eV for the third. By those, the first misses. Without GeO₂'s values, whose miss led us to change Ge's PAW file, the first group was 0.29 eV (26.6%) off, and the first misses. 49 more measured values have no calculated one. A measured peak's assignment to a bonding is itself often inferred, and some were measured on another shell, as Ga's and Ge's 3d. Of the shifts in the first two groups, O's 12 were 0.50 eV (32.1%) off. As a test of the frozen core, HSE06's shifts between gas molecules were set against all-electron ΔSCF in PySCF: Sn 3d was, in one shift, 0.13 eV (4%) too large; O 1s was, on average over 15 shifts, 0.02 eV (1%) off. In r²SCAN, a cell of twice the area moved six shifts in three clean stacks by up to 0.04 eV (4% of a shift of 1 eV), and a 4 × 4 mesh of k-points by up to 0.01. A shift between two layers includes this model's interface dipole. Its error can only be judged from the band offsets, which have the functional's own error too. Over this study's defects the size checks average 0.02, 0.03 and 0.07 eV at charges 0, ±1 and ±2 (about 9, 3 and 6% of the initial-state changes), though far-reaching forms have none. At ±3 and ±4, where few have one, the correction for the defect's images averages 0.4 eV (25%). No higher charge has one, so those are the least sure. ", "notes": ["With the defect in charge +3, 10 bonds beyond the defect's own atoms have formed or broken, so the changes include a rearrangement of the stack.", "With the defect in charge +1, 8 bonds beyond the defect's own atoms have formed or broken, so the changes include a rearrangement of the stack."], "conventions": "A shift is positive where the binding energy is higher, and counts from a layer's mean line in the clean stack: O 1s from that of the amorphous InGaZn₄O₇ and O 1s from that of the amorphous Al₂O₃. A mean line is that of the layer's regular inner atoms, with their mean initial state and the mean screening of up to three of them. A shift's initial-state part is that of the core's Kohn–Sham level in the ground state, and its final-state part is the rest, which comes from how the hole is screened. Where both layers have an element, each atom's shift counts from the layer in which it lies. No shift between the two layers is given, since this model's interface dipole is probably far from a real stack's. Each binding energy is calculated as a difference from the same line in a gas, and put on an absolute scale by the measured Sn 3d₅/₂ at 492.74 eV in SnH₄ (as given in Avanzino and Jolly, Lawrence Berkeley Laboratory report LBL-3932, 1975, on an old scale that is probably about 0.2 eV low) and O 1s at 539.9 eV in H₂O (as given in Huang, J. Chem. Theory Comput., 20, 7990, 2024). A shift uses no measured value. The valence edge of amorphous InGaZn₄O₇ is its bulk's, at the layer's middle in the clean stack, in each functional's own bands, and a crystal's includes spin–orbit coupling. Its distance from this cell's last filled level is our DFT code's, with r²SCAN's for PBEsol. A measurement from the Fermi level is higher by that level's height over the edge. An IAO charge is an atom's charge in our DFT code's intrinsic atomic orbitals, in HSE06, without the hole. Atoms keep their numbers in the clean stack. A depth counts from the plane that divides two layers, which an interface's own atoms can lie on either side of. Interface 1 is amorphous InGaZn₄O₇ under amorphous Al₂O₃. Interface 2 is amorphous InGaZn₄O₇ over amorphous Al₂O₃. Added atoms follow the last. A change is an atom's binding energy with the defect, less its own in the clean stack. Places in Å count from the defect's centre, with z across the layers.", "mean_lines_of_the_clean_stack": [{"line": "O 1s", "layer": "amorphous InGaZn₄O₇", "inner_atoms": 42, "of_which_a_hole_counts_in_the_mean": 3, "shift_eV": "the zero", "O 1s binding energy from the valence edge of amorphous InGaZn₄O₇, eV": {"HSE06": 527.95, "r²SCAN": 528.76, "PBEsol": 529.07}, "standard_deviation_of_their_initial_state_shifts_in_PBEsol_eV": 0.35, "slope_of_the_layer's_initial_state_shifts_along_z_in_PBEsol_eV_per_nm": -0.35, "part of the line that is screening by the other layers, in the continuum model, eV": 0.03}, {"line": "O 1s", "layer": "amorphous Al₂O₃", "inner_atoms": 34, "of_which_a_hole_counts_in_the_mean": 3, "shift_eV": "the zero", "standard_deviation_of_their_initial_state_shifts_in_PBEsol_eV": 0.35, "slope_of_the_layer's_initial_state_shifts_along_z_in_PBEsol_eV_per_nm": 0.39, "part of the line that is screening by the other layers, in the continuum model, eV": -0.05}], "the_same_atoms_in_the_clean_stack": [{"atom": "O138", "place": "5.6 Å into the amorphous InGaZn₄O₇ from interface 1", "bonds_angstrom": {"Zn65": 1.929, "Zn23": 2.043, "In14": 2.049}, "bond_angles_degrees": [107, 116, 131], "iao_charge": -1.19, "O 1s shift, eV": {"HSE06": -0.35, "r²SCAN": -0.32, "PBEsol": -0.3}, "parts_of_PBEsol's_shift_eV": {"initial_state": -0.28, "final_state": -0.02}}, {"atom": "O93", "place": "6.2 Å into the amorphous InGaZn₄O₇ from interface 2", "bonds_angstrom": {"Zn56": 1.883, "Zn30": 1.929, "Zn60": 1.943, "Zn40": 2.088}, "iao_charge": -1.39, "O 1s shift, eV": {"HSE06": 0.42, "r²SCAN": 0.43, "PBEsol": 0.43}, "parts_of_PBEsol's_shift_eV": {"initial_state": 0.29, "final_state": 0.14}}], "with_the_defect": [{"charge": "+3", "net_spin_moment_mu_B": 0, "Fermi levels at which our DFT code's HSE06 has it lowest of the charges that stayed at the defect, in eV over the valence edge of amorphous InGaZn₄O₇ where that layer comes nearest, in a gap of 2.47 eV": [0.0, 2.37], "place": "6.2 Å into the amorphous InGaZn₄O₇ from interface 1", "new_bonds_angstrom": {"In14–O249": 2.35, "Zn23–O197": 2.06, "Zn39–O107": 2.18, "Zn47–O139": 2.0, "Zn65–O98": 2.09, "O79–Sn274": 2.29, "O93–Sn274": 2.09, "O106–Sn274": 2.04, "O111–Sn274": 2.02, "O136–Sn274": 2.08, "O138–H275": 0.96, "O253–Sn274": 2.06}, "broken_bonds_angstrom": {"Zn23–O111": 2.98, "Zn23–O138": 3.54, "Zn39–O89": 3.03, "Zn47–O79": 3.32, "Zn65–O136": 3.1}, "atoms_with_a_hole": [{"atom": "Sn274", "which": "added", "place": "7.0 Å into the amorphous InGaZn₄O₇ from interface 1", "bonds_angstrom": {"O111": 2.018, "O106": 2.039, "O253": 2.058, "O136": 2.078, "O93": 2.094, "O79": 2.293}, "iao_charge": 1.61, "Sn 3d₅/₂ binding energy from the valence edge of amorphous InGaZn₄O₇, eV": {"HSE06": 484.99, "r²SCAN": 485.53, "PBEsol": 485.58}}, {"atom": "O138", "which": "bonded to the added H", "place": "6.0 Å into the amorphous InGaZn₄O₇ from interface 1", "bonds_angstrom": {"H275": 0.963, "Zn65": 2.002, "In14": 2.292}, "bond_angles_degrees": [101, 102, 135], "iao_charge": -0.94, "O 1s shift, eV": {"HSE06": 2.71, "r²SCAN": 2.63, "PBEsol": 2.33}, "parts_of_PBEsol's_shift_eV": {"initial_state": 1.59, "final_state": 0.74}, "change_eV": {"HSE06": 3.06, "r²SCAN": 2.94, "PBEsol": 2.63}, "parts_of_PBEsol's_change_eV": {"initial_state": 1.87, "final_state": 0.76}}, {"atom": "O93", "which": "bonded to the added Sn", "place": "6.2 Å into the amorphous InGaZn₄O₇ from interface 2", "bonds_angstrom": {"Zn56": 1.901, "Zn60": 1.982, "Zn30": 2.042, "Sn274": 2.094}, "iao_charge": -1.23, "O 1s shift, eV": {"HSE06": 1.46, "r²SCAN": 1.4, "PBEsol": 1.27}, "parts_of_PBEsol's_shift_eV": {"initial_state": 1.16, "final_state": 0.11}, "change_eV": {"HSE06": 1.04, "r²SCAN": 0.97, "PBEsol": 0.84}, "parts_of_PBEsol's_change_eV": {"initial_state": 0.87, "final_state": -0.03}}], "near_atoms_angstrom": {"O111": [-1.01, 0.52, 0.82], "O136": [0.05, -0.07, -1.73], "Zn54": [0.98, -1.52, -0.78], "H275": [1.83, 0.24, 0.86], "Sn274": [-1.83, -0.24, -0.86], "O138": [2.43, 0.0, 0.15], "O106": [-1.35, -2.22, -0.99], "Zn30": [-0.21, 1.91, -2.27], "Zn65": [2.48, 1.68, -0.94], "O93": [-2.17, 1.62, -1.76], "Zn23": [0.8, 0.99, 3.13], "O74": [0.98, 2.77, 2.1], "O253": [-3.76, -0.33, -0.16], "Zn57": [-2.41, -3.0, 0.4], "O79": [-3.08, -0.96, -2.65], "Zn35": [-1.84, -2.56, -2.87], "O81": [2.61, 0.62, 3.4], "In14": [3.99, -1.24, 1.28], "Zn60": [-3.49, 0.93, -3.07]}, "PBEsol's initial-state changes of the near atoms' lines, with no hole, eV": {"O111 1s": 0.78, "O136 1s": 1.05, "Zn54 2p": 0.79, "O138 1s": 1.87, "O106 1s": 0.54, "Zn30 2p": 0.79, "Zn65 2p": 1.0, "O93 1s": 0.87, "Zn23 2p": 1.36, "O74 1s": 0.81, "O253 1s": 0.69, "Zn57 2p": 0.41, "O79 1s": 0.63, "Zn35 2p": 0.61, "O81 1s": 0.96, "In14 3d": 0.66, "Zn60 2p": 0.63}}, {"charge": "+1", "net_spin_moment_mu_B": 0, "Fermi levels at which our DFT code's HSE06 has it lowest of the charges that stayed at the defect, in eV over the valence edge of amorphous InGaZn₄O₇ where that layer comes nearest, in a gap of 2.47 eV": [2.38, 2.47], "place": "6.2 Å into the amorphous InGaZn₄O₇ from interface 1", "new_bonds_angstrom": {"In14–O253": 2.09, "Zn23–O197": 2.25, "Zn43–O235": 2.29, "Zn47–O200": 2.22, "Zn65–O98": 2.04, "O93–Sn274": 2.24, "O106–Sn274": 2.44, "O111–Sn274": 2.15, "O136–Sn274": 2.09, "O138–H275": 0.96}, "broken_bonds_angstrom": {"Zn23–O138": 3.06, "Zn43–O89": 2.77, "Zn65–O136": 3.18}, "atoms_with_a_hole": [{"atom": "Sn274", "which": "added", "place": "6.7 Å into the amorphous InGaZn₄O₇ from interface 1", "bonds_angstrom": {"O136": 2.093, "O111": 2.147, "O93": 2.237, "O106": 2.438}, "iao_charge": 0.84, "Sn 3d₅/₂ binding energy from the valence edge of amorphous InGaZn₄O₇, eV": {"HSE06": 484.08, "r²SCAN": 484.66, "PBEsol": 484.85}}, {"atom": "O138", "which": "bonded to the added H", "place": "5.9 Å into the amorphous InGaZn₄O₇ from interface 1", "bonds_angstrom": {"H275": 0.964, "Zn65": 1.918, "In14": 2.19}, "bond_angles_degrees": [105, 122, 133], "iao_charge": -0.94, "O 1s shift, eV": {"HSE06": 1.82, "r²SCAN": 1.79, "PBEsol": 1.55}, "parts_of_PBEsol's_shift_eV": {"initial_state": 0.66, "final_state": 0.89}, "change_eV": {"HSE06": 2.16, "r²SCAN": 2.11, "PBEsol": 1.85}, "parts_of_PBEsol's_change_eV": {"initial_state": 0.94, "final_state": 0.91}}, {"atom": "O93", "which": "bonded to the added Sn", "place": "6.1 Å into the amorphous InGaZn₄O₇ from interface 2", "bonds_angstrom": {"Zn56": 1.882, "Zn60": 1.976, "Zn30": 1.995, "Sn274": 2.237}, "iao_charge": -1.25, "O 1s shift, eV": {"HSE06": 0.63, "r²SCAN": 0.63, "PBEsol": 0.64}, "parts_of_PBEsol's_shift_eV": {"initial_state": 0.73, "final_state": -0.09}, "change_eV": {"HSE06": 0.21, "r²SCAN": 0.21, "PBEsol": 0.21}, "parts_of_PBEsol's_change_eV": {"initial_state": 0.44, "final_state": -0.23}}], "near_atoms_angstrom": {"O111": [-0.46, 0.74, 1.15], "O136": [0.12, -0.06, -1.57], "H275": [1.64, 0.1, 0.44], "Sn274": [-1.64, -0.1, -0.44], "Zn54": [0.73, -1.82, -0.92], "O138": [2.57, 0.31, 0.32], "Zn49": [-0.19, 2.66, 0.74], "Zn30": [-0.19, 1.88, -2.16], "O106": [-1.19, -2.41, -1.1], "O103": [1.08, -2.78, 0.67], "O76": [0.84, 2.85, -0.89], "Zn23": [0.92, 1.0, 2.81], "O93": [-2.13, 1.65, -1.74], "Zn65": [2.59, 1.83, -0.86], "O91": [-2.18, -1.88, 1.99], "Zn28": [1.1, -2.19, 2.52], "Zn57": [-2.29, -2.9, 0.39], "In14": [4.15, -0.98, 1.11], "Zn60": [-3.43, 0.73, -2.9]}, "PBEsol's initial-state changes of the near atoms' lines, with no hole, eV": {"O111 1s": 0.62, "O136 1s": 0.73, "Zn54 2p": 0.58, "O138 1s": 0.94, "Zn49 2p": 0.4, "Zn30 2p": 0.51, "O106 1s": 0.05, "O103 1s": 0.13, "O76 1s": 0.41, "Zn23 2p": 0.6, "O93 1s": 0.44, "Zn65 2p": 0.5, "O91 1s": 0.42, "Zn28 2p": 0.19, "Zn57 2p": 0.32, "In14 3d": -0.23, "Zn60 2p": 0.32}}], "agreement_of_the_functionals_on_the_changes": {"margin": 0.1, "all methods": {"on_each_atom's_sign": {"agree": 4, "disagree": 0}, "on_each_pair's_order": {"agree": 6, "disagree": 0}}, "r²SCAN against HSE06": {"on_each_atom's_sign": {"agree": 4, "disagree": 0}, "on_each_pair's_order": {"agree": 6, "disagree": 0}, "mean_difference": -0.06, "mean_absolute_difference_as_percent_of_the_mean_size": 3.7, "mean_absolute_difference_in_changes_between_atoms_as_percent_of_their_mean_size": 3.9}, "PBEsol against HSE06": {"on_each_atom's_sign": {"agree": 4, "disagree": 0}, "on_each_pair's_order": {"agree": 6, "disagree": 0}, "mean_difference": -0.235, "mean_absolute_difference_as_percent_of_the_mean_size": 14.5, "mean_absolute_difference_in_changes_between_atoms_as_percent_of_their_mean_size": 14.5}}, "median minutes for one hole on 32 CPUs, with each functional starting from the last one's orbitals": {"PBEsol": 6.4, "r²SCAN": 5.4, "HSE06": 52.1}, "run_times": ["single points of the ground state in VASP, in PBEsol, then r²SCAN, then HSE06, 3 runs (273 to 274 atoms): 5,150 to 5,929 s each on 32 vCPUs (AMD EPYC).", "single points with a core hole in VASP, in PBEsol, then r²SCAN, then HSE06, 14 runs (273 to 274 atoms): 2,648 to 10,407 s each on 32 vCPUs (AMD EPYC, Intel Xeon)."]}